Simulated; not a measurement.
{"series": "Permittivity and gap: a (111) superlattice of perovskite SrTiO₃ and LaAlO₃, stress-free", "what_changes": "the number of planes of each", "about": "These values are gathered from the members' own records, and the series may have further members that aren't given here. A pair of members is compared in the methods that have both. The methods disagree on it if two put it in opposite orders, each by more than any stated margin, and it's otherwise too close to tell if one is within that margin. Signs are counted likewise. A percentage is null where the mean size is within the margin. Agreement between methods doesn't show that they're right.", "quantities": [{"quantity": "1000 over the mean static permittivity", "methods_and_checks": [{"for": ["SrTiO₃ alone"], "about": "DFT in VASP at 0 K, in small ordered cells, from structures that the learned potential PET-MAD proposed. Each functional has its own relaxations. A ferroelectric cell's permittivity is that of one frozen domain. So a dopant or strain that makes it more polar can lower it here, and yet raise it at room temperature, by bringing the Curie point nearer. No such permittivity has a check against measurements. Of the checks against measurements that bear on such cells, r²SCAN+rVV10 passed 2 and missed 2, as the members' records say. Undoped SrTiO₃ is slightly ferroelectric here in r²SCAN+rVV10 and PBEsol, but not in the LDA, so a change that undoes this can raise its permittivity. The real crystal isn't polar even when cold, because of its ions' quantum motion, which is left out here."}, {"for": ["3 and 1", "1 and 1", "2 and 2"], "about": "DFT in VASP at 0 K, in small ordered cells, from structures that the learned potential PET-MAD proposed. Each functional has its own relaxations. A ferroelectric cell's permittivity is that of one frozen domain. So a dopant or strain that makes it more polar can lower it here, and yet raise it at room temperature, by bringing the Curie point nearer. No such permittivity has a check against measurements. Of the checks against measurements that bear on such cells, r²SCAN+rVV10 passed 2 and missed 2, as the members' records say. None was of a superlattice. Undoped SrTiO₃ is slightly ferroelectric here in r²SCAN+rVV10 and PBEsol, but not in the LDA, so a change that undoes this can raise its permittivity. The real crystal isn't polar even when cold, because of its ions' quantum motion, which is left out here."}], "members": [{"member": "SrTiO₃ alone", "note": "By formal charges, its ions' shifts give a polarisation in µC/cm² of 8.6 in r²SCAN+rVV10, 13.5 in PBEsol and 0 in the LDA. Its own record lists a doubt.", "PBEsol": 3.1}, {"member": "3 and 1", "note": "By formal charges, its ions' shifts give a polarisation in µC/cm² of 4.9 in r²SCAN+rVV10, 5.6 in PBEsol and 3.9 in the LDA. Its own record lists a doubt.", "r²SCAN+rVV10": 15.1, "PBEsol": 13.8, "LDA": 16.2}, {"member": "1 and 1", "note": "In r²SCAN+rVV10 a direction is too flat to resolve, so the value may be as low as 0. Its own record lists a doubt.", "r²SCAN+rVV10": 16.9, "LDA": 25.3}, {"member": "2 and 2", "note": "By formal charges, its ions' shifts give a polarisation in µC/cm² of 3.9 in r²SCAN+rVV10, 4.6 in PBEsol and 4.2 in the LDA. Its own record lists a doubt.", "r²SCAN+rVV10": 24.0, "PBEsol": 22.2, "LDA": 24.3}]}, {"quantity": "the gap, in eV", "methods_and_checks": [{"for": ["SrTiO₃ alone"], "about": "DFT in VASP at 0 K, in small ordered cells, from structures that the learned potential PET-MAD proposed. Each functional has its own relaxations, but for the hybrids and any G₀W₀, which are on the r²SCAN+rVV10 structures. Of the checks against measurements that bear on such cells, HSE06 passed 1 and missed none, as the members' records say."}, {"for": ["3 and 1", "1 and 1", "2 and 2"], "about": "DFT in VASP at 0 K, in small ordered cells, from structures that the learned potential PET-MAD proposed. Each functional has its own relaxations, but for the hybrids and any G₀W₀, which are on the r²SCAN+rVV10 structures. Of the checks against measurements that bear on such cells, HSE06 passed 1 and missed none, as the members' records say. None was of a superlattice."}], "members": [{"member": "SrTiO₃ alone", "note": "Its own record lists a doubt.", "r²SCAN+rVV10": 2.38, "PBEsol": 2.12, "LDA": 1.98, "HSE06": 3.49, "dielectric-dependent hybrid": 3.42}, {"member": "3 and 1", "note": "Its own record lists a doubt.", "r²SCAN+rVV10": 2.82, "PBEsol": 2.46, "LDA": 2.46, "HSE06": 3.97, "dielectric-dependent hybrid": 4.03}, {"member": "1 and 1", "note": "Its own record lists a doubt.", "r²SCAN+rVV10": 3.41, "PBEsol": 3.06, "LDA": 3.08, "HSE06": 4.63, "dielectric-dependent hybrid": 4.83}, {"member": "2 and 2", "note": "Its own record lists a doubt.", "r²SCAN+rVV10": 3.1, "PBEsol": 2.75, "LDA": 2.74, "HSE06": 4.28, "dielectric-dependent hybrid": 4.45}], "agreement": {"margin": 0.02, "all methods": {"on_each_member's_sign": {"agree": 4, "disagree": 0}, "on_each_pair's_order": {"agree": 6, "disagree": 0}}, "PBEsol against r²SCAN+rVV10": {"on_each_member's_sign": {"agree": 4, "disagree": 0}, "on_each_pair's_order": {"agree": 6, "disagree": 0}, "mean_difference": -0.33, "mean_absolute_difference_as_percent_of_the_mean_size": 11.3, "mean_absolute_difference_in_changes_between_members_as_percent_of_their_mean_size": 8.9}, "LDA against r²SCAN+rVV10": {"on_each_member's_sign": {"agree": 4, "disagree": 0}, "on_each_pair's_order": {"agree": 6, "disagree": 0}, "mean_difference": -0.362, "mean_absolute_difference_as_percent_of_the_mean_size": 12.4, "mean_absolute_difference_in_changes_between_members_as_percent_of_their_mean_size": 6.2}, "HSE06 against r²SCAN+rVV10": {"on_each_member's_sign": {"agree": 4, "disagree": 0}, "on_each_pair's_order": {"agree": 6, "disagree": 0}, "mean_difference": 1.17, "mean_absolute_difference_as_percent_of_the_mean_size": 39.8, "mean_absolute_difference_in_changes_between_members_as_percent_of_their_mean_size": 10.7}, "dielectric-dependent hybrid against r²SCAN+rVV10": {"on_each_member's_sign": {"agree": 4, "disagree": 0}, "on_each_pair's_order": {"agree": 6, "disagree": 0}, "mean_difference": 1.26, "mean_absolute_difference_as_percent_of_the_mean_size": 42.9, "mean_absolute_difference_in_changes_between_members_as_percent_of_their_mean_size": 38.0}}}, {"quantity": "1000 over the static permittivity normal to the layers", "methods_and_checks": ["DFT in VASP at 0 K, in small ordered cells, from structures that the learned potential PET-MAD proposed. Each functional has its own relaxations. A ferroelectric cell's permittivity is that of one frozen domain. So a dopant or strain that makes it more polar can lower it here, and yet raise it at room temperature, by bringing the Curie point nearer. No such permittivity has a check against measurements. Of the checks against measurements that bear on such cells, r²SCAN+rVV10 passed 2 and missed 2, as the members' records say. None was of a superlattice. Undoped SrTiO₃ is slightly ferroelectric here in r²SCAN+rVV10 and PBEsol, but not in the LDA, so a change that undoes this can raise its permittivity. The real crystal isn't polar even when cold, because of its ions' quantum motion, which is left out here."], "members": [{"member": "3 and 1", "note": "By formal charges, its ions' shifts give a polarisation in µC/cm² of 4.9 in r²SCAN+rVV10, 5.6 in PBEsol and 3.9 in the LDA. Its own record lists a doubt.", "r²SCAN+rVV10": 14.2, "PBEsol": 12.6, "LDA": 15.5}, {"member": "1 and 1", "note": "In r²SCAN+rVV10 a direction is too flat to resolve, so the value may be as low as 0. Its own record lists a doubt.", "r²SCAN+rVV10": 16.9, "LDA": 25.2}, {"member": "2 and 2", "note": "By formal charges, its ions' shifts give a polarisation in µC/cm² of 3.9 in r²SCAN+rVV10, 4.6 in PBEsol and 4.2 in the LDA. Its own record lists a doubt.", "r²SCAN+rVV10": 23.9, "PBEsol": 21.7, "LDA": 24.1}]}, {"quantity": "the permittivity between fields of ±1 MV/cm normal to the layers", "methods_and_checks": ["DFT in VASP at 0 K, in small ordered cells, from structures that the learned potential PET-MAD proposed. Each functional has its own relaxations. Of the checks against measurements that bear on such cells, r²SCAN+rVV10 passed none and missed 1, as the members' records say. None was of a superlattice."], "members": [{"member": "3 and 1", "note": "Its own record lists a doubt.", "r²SCAN+rVV10": 70.0, "PBEsol": 79.2, "LDA": 64.1}, {"member": "1 and 1", "note": "Its own record lists a doubt.", "r²SCAN+rVV10": 44.9, "PBEsol": 53.1, "LDA": 40.9}, {"member": "2 and 2", "note": "Its own record lists a doubt.", "r²SCAN+rVV10": 42.0, "PBEsol": 46.1, "LDA": 41.5}], "agreement": {"margin": 1.9, "all methods": {"on_each_member's_sign": {"agree": 3, "disagree": 0}, "on_each_pair's_order": {"agree": 2, "disagree": 0, "too_close_to_tell": 1}}, "PBEsol against r²SCAN+rVV10": {"on_each_member's_sign": {"agree": 3, "disagree": 0}, "on_each_pair's_order": {"agree": 3, "disagree": 0}, "mean_difference": 7.17, "mean_absolute_difference_as_percent_of_the_mean_size": 13.7, "mean_absolute_difference_in_changes_between_members_as_percent_of_their_mean_size": 18.2}, "LDA against r²SCAN+rVV10": {"on_each_member's_sign": {"agree": 3, "disagree": 0}, "on_each_pair's_order": {"agree": 2, "disagree": 0, "too_close_to_tell": 1}, "mean_difference": -3.47, "mean_absolute_difference_as_percent_of_the_mean_size": 6.6, "mean_absolute_difference_in_changes_between_members_as_percent_of_their_mean_size": 19.3}}}]}